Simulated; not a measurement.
{"formula": "Ba2YCu3O6", "space_group": "P4/mmm", "property": "altermagnetism and spin splitting", "method": {"name": "r²SCAN", "program": "dft", "known_error": "Its classing of a given order agreed with a second analysis for all 137 antiferromagnets in our tests, so it is as sure as the calculated order and structure."}, "notes": ["These values belong to the calculated collinear order, which may well not be the real one, and another order would have others.", "The remaining notes are on the crystal's structure and ground state.", "r²SCAN can choose the wrong magnetic order, or give one to a crystal that really has none."], "caution": "The crystal's structure or ground state is in some doubt; see the notes after the results.", "values": {"is_altermagnet": false, "largest_spin_moment_within_a_sphere_μB": 0.5}, "measured": ["Measured: ordered moment 0.64 μB (single crystal, for Cu, neutron diffraction).", "Measured: ordered moment 0.65 μB (for Cu, planar Cu(2) site, low temperature, neutron diffraction)."], "structure": {"cell": {"a": 3.841, "c": 11.934}, "sites": [["Ba", "2g", 0, 0, 0.3057], ["Y", "1a", 0, 0, 0], ["Cu", "1d", 0.5, 0.5, 0.5], ["Cu", "2h", 0.5, 0.5, 0.1346], ["O", "2h", 0.5, 0.5, 0.3495], ["O", "4i", 0, 0.5, 0.1203]], "relaxed_in": "r²SCAN", "starting_structure": "a calculated one from the Materials Project"}, "ground_state": {"method": "r²SCAN", "program": "dft", "energy_above_hull_meV_per_atom": 0, "magnetic_order": "antiferromagnetic"}, "notes_on_the_results": {"notes": ["In the calculated order, spins are opposed in all of the Cu2–Cu2 pairs at 3.21 Å and in all at 3.84 Å. An element's sites are numbered as they come in the structure. The real crystal's pattern can be another.", "It isn't an altermagnet, since a translation takes one spin's atoms to the other's, which makes the two spins' bands the same at every k-point. None of the orders that were searched is one.", "The remaining notes are on the crystal's structure and ground state.", "Without a U, the gap in r²SCAN of a compound with moments on an open d shell can be several times too narrow."]}}